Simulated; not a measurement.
{"formula": "Y2AgBi4", "space_group": "P-4m2", "property": "orbital make-up of the electronic states", "method": {"name": "r²SCAN+rVV10, with Löwdin's projections of the states", "program": "our DFT code", "known_error": "In our tests on 61 crystals, our DFT code and VASP agreed within 0.05 eV on a centre and 1 point on a share nine times in ten, but another choice of orbitals often changes a share by 10 to 60% of itself, and typically moves a centre by 0.1 eV, or by 0.3 for an early metal's d and 0.7 for a metal's p."}, "notes": ["Our DFT code projects the states on free atoms' orbitals, made orthogonal by Löwdin's method, and our own script averages over energy, so counts and shares are approximate.", "A shell's centre is the mean energy of the middle 80% of its filled states, over all its element's atoms, and its marks are the means around their 10% and 90% points. Its count includes its share of the bonds, so a formally empty shell has one too.", "Energies are from the Fermi level, and states are counted down to −12 eV, or −17 for Y 4d, Bi 6s and Bi 6p. A shell may have gaps between its marks, so its centre is a mean and needn't be a level. Weight in a distant band can pull a mark far out, and the centre too.", "Densities of states are of both spins, and are converged to about 5%, except beside narrow peaks and in dips. Those at the Fermi level are averaged over about 0.1 eV, so beside a steep edge they take in its tail.", "The rest of the states lies in shells that aren't named, such as most elements' outer s, or in no orbital, as between the atoms. Most metals' empty p shells aren't projected on, so their neighbours' counts and shares take in part of that weight.", "The d shell of Y is wide enough to take in part of the neighbours' states, so its weight in the filled states and at the Fermi level can be too high.", "These states are calculated without spin–orbit coupling, which would split Bi 6p."], "values": {"filled_shells": {"Y 4d": {"electrons_per_atom": 2.1, "centre_eV": -2.17, "lower_mark_eV": null, "upper_mark_eV": -0.4}, "Ag 4d": {"electrons_per_atom": 9.8, "centre_eV": -5.38, "lower_mark_eV": -5.7, "upper_mark_eV": -4.4}, "Bi 6s": {"electrons_per_atom": 1.7, "centre_eV": -10.9, "lower_mark_eV": -12.2, "upper_mark_eV": -6.8}, "Bi 6p": {"electrons_per_atom": 3.5, "centre_eV": -2.51, "lower_mark_eV": -5.4, "upper_mark_eV": -0.6}}, "states_at_the_fermi_level_per_eV_per_atom": 0.44, "mean_states_per_eV_per_atom_in_ranges_from_the_fermi_level": {"−1.5 to 0 eV": 0.6, "−0.3 to 0 eV": 0.49, "0 to 0.3 eV": 0.34, "0 to 1.5 eV": 0.27}, "shares_at_the_fermi_level_percent": {"Bi 6p": 64, "Y 4d": 25, "Bi 6s": 4, "Ag 4d": 2, "the rest": 5}, "states_at_the_fermi_level_per_eV_per_atom_of_its_element": {"Y 4d": 0.39, "Ag 4d": 0.076, "Bi 6s": 0.028, "Bi 6p": 0.5}}, "structure": {"cell": {"a": 4.522, "c": 9.725}, "sites": [["Y", "2g", 0, 0.5, 0.2377], ["Ag", "1a", 0, 0, 0], ["Bi", "1c", 0.5, 0.5, 0.5], ["Bi", "1d", 0, 0, 0.5], ["Bi", "2g", 0, 0.5, 0.833]], "relaxed_in": "r²SCAN+rVV10", "starting_structure": "a calculated one from the Alexandria database"}, "ground_state": {"method": "r²SCAN+rVV10", "program": "our DFT code", "energy_above_hull_meV_per_atom": 95, "magnetic_order": "none"}, "notes_on_the_results": {"notes": ["Part of Y 4d lies far down, among the s bands, which pull its lower mark down to −8.3 eV, so that isn't given as a value.", "Within 1.5 eV of the Fermi level the density of states, per eV and atom and averaged over about 0.1 eV, is highest (0.92) at the lower end of that range. Within 1.5 eV of the Fermi level it is lowest (0.18) at +1.35 eV."]}, "run_times": {"this_property": ["Our DFT code, r²SCAN+rVV10 single point with density of states (7 atoms, 256 k-points, 1,575-point k-mesh for the density of states): 25 s on 16 vCPUs (AMD EPYC)."]}}